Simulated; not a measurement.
{"formula": "AgTcCl4", "space_group": "P-1", "property": "band gap", "method": {"name": "HSE06, without phonons or spin–orbit coupling", "program": "dft", "known_error": "In our one test on a magnet of a 4d or 5d metal HSE06's gap was about 2 eV wider than the measured one, and in 44 magnetic insulators of 3d metals it missed by 0.7 eV on average."}, "notes": ["Whether the gap is direct is judged in the zone of the magnetic cell, which is twice as large as the crystal's primitive cell and folds its bands.", "Excitations within a partly filled d shell can absorb light far below this gap.", "The remaining notes are on the crystal's structure and ground state.", "r²SCAN+rVV10 can choose the wrong magnetic order, or give one to a crystal that really has none."], "caution": "The crystal's structure or ground state is in some doubt; see the notes after the results.", "values": {"band_gap_eV": 2.59, "gap_type": "indirect", "least_direct_gap_eV": 2.62}, "structure": {"cell": {"a": 6.89, "b": 6.714, "c": 7.574, "alpha": 63.93, "beta": 62.53, "gamma": 75.75}, "sites": [["Ag", "2i", 0.1765, 0.0976, 0.1027], ["Tc", "2i", 0.47, 0.1755, 0.4741], ["Cl", "2i", 0.1154, 0.2057, 0.7307], ["Cl", "2i", 0.2057, 0.6719, 0.7998], ["Cl", "2i", 0.3148, 0.321, 0.2287], ["Cl", "2i", 0.4165, 0.7854, 0.2931]], "relaxed_in": "r²SCAN+rVV10", "starting_structure": "a calculated one from the Alexandria database"}, "ground_state": {"method": "r²SCAN+rVV10", "program": "dft", "energy_above_hull_meV_per_atom": 12, "band_gap_eV": 1.47, "magnetic_order": "antiferromagnetic"}, "notes_on_the_results": {"notes": ["The remaining notes are on the crystal's structure and ground state.", "The crystal's relaxation moved far from the starting structure."]}, "run_times": {"this_property": ["HSE06 single point with band energies (24 atoms, 18 k-points, bands at 8 k-points, spin-polarised): 59 s on 32 vCPUs (Intel Xeon)."]}}